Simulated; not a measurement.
{"formula": "CuAlSiSe4", "space_group": "I-4", "property": "band gap under pressure", "method": {"name": "r²SCAN, from cells of slightly less and more volume with the shape and atoms relaxed, at 0 K", "program": "dft", "known_error": "In our tests of r²SCAN on nine mostly stiff crystals without moments, the gap's dE/d ln V was on average 1.0 eV from the measured one and its dE/dP 7 meV per GPa, though a soft crystal's error per GPa can be many times that."}, "notes": ["The remaining notes are on the crystal's structure and ground state.", "r²SCAN puts Cu's and Ag's filled d levels too high, so such a compound's gap is typically 0.6 to 1.1 eV too narrow, and can close."], "caution": "Some of these results are doubtful; see the notes after them.", "values": {"gap_slope_with_pressure_meV_per_GPa": null, "gap_slope_with_log_volume_eV": null, "least_direct_gap_slope_with_log_volume_eV": null, "hydrostatic_bulk_modulus_GPa": 45.1}, "structure": {"cell": {"a": 5.627, "c": 10.281}, "sites": [["Cu", "2a", 0, 0, 0], ["Al", "2b", 0, 0, 0.5], ["Si", "2c", 0, 0.5, 0.25], ["Se", "8g", 0.2443, 0.2537, 0.367]], "relaxed_in": "r²SCAN", "starting_structure": "a calculated one, made by putting other elements into a structure from the Materials Project or the Crystallography Open Database and relaxing it with the learned potential PET-OMat"}, "ground_state": {"method": "r²SCAN", "program": "dft", "energy_above_hull_meV_per_atom": 9, "band_gap_eV": 2.37, "magnetic_order": "none"}, "notes_on_the_results": {"notes": ["With 2% less and more volume (steps of 0.02 in ln V), and the shape and atoms relaxed, the pressure changes by +0.94 and −0.87 GPa, which is a bulk modulus of 45.1 GPa. Each 1% of volume changes a by 0.42% and c by 0.15%.", "The r²SCAN gap changes by −3 meV when squeezed and by −62 meV when stretched. Those make no single slope. The squeezed side alone gives a dE/d ln V of 0.17 eV and the stretched side −3.09, and neither counts as a result.", "The least direct gap changes by +28 meV when squeezed and by −63 meV when stretched. Those make no single slope. The squeezed side alone gives a dE/d ln V of −1.39 eV and the stretched side −3.17, and neither counts as a result."]}, "run_times": {"this_property": ["r²SCAN relaxation in a fixed cell, 5 runs (7 atoms, 245 k-points): from 8 s (2 steps) to 14 s (3 steps) on 16 vCPUs (AMD EPYC), summing to 58 s.", "r²SCAN single point with band energies, 3 runs (7 atoms, 4×4×4 k-mesh): from 14 s (bands at 27 k-points) to 18 s (bands at 48 k-points) on 4 vCPUs (AMD EPYC), summing to 49 s.", "Together these used 19 vCPU-minutes."]}}